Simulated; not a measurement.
{"formula": "Y2RuSn", "space_group": "P4/mmm", "property": "electric field gradients and quadrupole couplings", "method": {"name": "r²SCAN", "program": "dft", "known_error": "In our tests on 74 crystals, 83 quadrupole couplings of various elements lay typically 10% from the measured ones, and within 25% four times in five, though small ones can be far off."}, "notes": ["The gradients are for atoms at rest. Vzz is the tensor's principal value of largest size. A coupling is the size of eQVzz/h, for the isotope's tabulated quadrupole moment Q (Stone, IAEA, INDC(NDS)-0833, 2021).", "Spin–orbit coupling is left out, which can move the gradients at and beside Sn. In our tests it moved some heavy elements' by next to nothing, and Bi's in Bi₂Se₃ by over half."], "caution": "Some of these results are doubtful; see the notes after them.", "values": {"sites": {"Y": {"Vzz_1e21_V_per_m2": -0.57, "asymmetry": 0.0}, "Ru": {"Vzz_1e21_V_per_m2": 9.52, "asymmetry": 0.0, "Vzz_axis": "along c", "isotope": "101Ru", "quadrupole_coupling_size_MHz": 106, "highest_NQR_line_MHz": 31.8}, "Sn": {"Vzz_1e21_V_per_m2": -16.5, "asymmetry": 0.0}}}, "structure": {"cell": {"a": 3.405, "c": 8.062}, "sites": [["Y", "2g", 0, 0, 0.2066], ["Ru", "1c", 0.5, 0.5, 0], ["Sn", "1d", 0.5, 0.5, 0.5]], "relaxed_in": "r²SCAN", "starting_structure": "a calculated one from the Alexandria database"}, "ground_state": {"method": "r²SCAN", "program": "dft", "energy_above_hull_meV_per_atom": 108, "magnetic_order": "none"}, "notes_on_the_results": {"notes": ["By Löwdin's projections, Ru's d orbitals hold 7.53 electrons, and dxy + dx²−y² − (dxz + dyz)/2 − dz² is −0.16, with z along the axis of Vzz. These counts move charge from anions to cations, so they compare only between sites with like neighbours, and to about 0.03 electron. A positive imbalance makes Vzz more positive, but uneven p orbitals, which aren't counted, often outweigh it.", "At Y and Sn, a coarser mesh of k-points may change the gradient by up to a quarter, or by 0.04 × 10²¹ V/m² where it is small."]}, "run_times": {"this_property": ["r²SCAN single point with electric field gradients (4 atoms, 10,580 k-points): 12 s on 16 vCPUs (AMD EPYC).", "r²SCAN single point with electric field gradients (4 atoms, 4,046 k-points): 21 s on 4 vCPUs (AMD EPYC).", "r²SCAN single point (4 atoms, 2,250 k-points): 25 s on 4 vCPUs (AMD EPYC).", "Together these used 6.3 vCPU-minutes."]}}